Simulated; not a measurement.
{"formula": "Na3TlAt4", "space_group": "Cmmm", "property": "refractive index and optical absorption", "method": {"name": "r²SCAN+rVV10 by independent particles, moved to HSE06's gap, without excitons, local fields, phonons or spin–orbit coupling", "program": "dft", "known_error": "In our tests on 54 crystals with direct gaps over 1.2 eV, it missed the refractive index measured below the gap by 3% on average, while Abbe numbers were about a quarter too high, and absorption near the edge was often only half the measured."}, "notes": ["If p, d or f levels of Tl and At form a band edge, spin–orbit coupling mixes them, which can shrink the spread between polarisations.", "The onsets share the error of HSE06's gap. In our tests on ten halides of Tl or Pb, HSE06 without spin–orbit coupling missed the measured gap by 0.3 eV on average, either way.", "In our tests on five halides of Tl or Pb, HSE06's gap with the coupling was 0.4 to 1.0 eV narrower than the measured one.", "Coordinates of k are in the reciprocal axes of the conventional cell.", "The remaining notes are on the crystal's structure and ground state.", "Nearly all the compounds of At from which the hull is built are copies of like elements' compounds, so a missing competing phase is likelier than usual.", "Spin–orbit coupling, left out unless a result names it, is strong in At. In our r²SCAN tests it raised four astatides' formation energies by 0.2 eV per At atom, lowered KAtF₄'s by as much, and narrowed the astatides' gaps by up to 0.9 eV.", "The gap in r²SCAN+rVV10 is typically 20 to 30% too narrow, by our tests.", "With spin–orbit coupling a gap in r²SCAN+rVV10 is usually too narrow, so it needn't be nearer the real one than the gap without."], "caution": "Some of these results are doubtful; see the notes after them.", "values": {"refractive_index_at_long_wavelengths": 2.15, "electronic_permittivity": 4.6, "refractive_index_at_589_nm": 2.27, "refractive_index_at_589_nm_by_polarisation": {"along a": 2.29, "along b": 2.27, "along c": 2.25}, "birefringence_at_long_wavelengths": 0.026, "birefringence_at_589_nm": 0.036, "abbe_number": 12, "onset_of_direct_absorption_at_1_per_μm_eV": 3.35, "onset_above_band_gap_eV": 0.2, "onset_of_direct_absorption_at_10_per_μm_eV": 3.91, "direct_absorption_at_589_nm_per_μm": 0, "efficiency_of_an_ideal_solar_cell_0.5_μm_thick_by_direct_absorption_percent": 1.8}, "structure": {"cell": {"a": 9.578, "b": 13.475, "c": 4.729}, "sites": [["Na", "2a", 0, 0, 0], ["Na", "4f", 0.25, 0.25, 0.5], ["Tl", "2b", 0.5, 0, 0], ["At", "4h", 0.2338, 0, 0.5], ["At", "4i", 0, 0.2423, 0]], "relaxed_in": "r²SCAN+rVV10", "starting_structure": "a guess, made by putting other elements into another crystal's structure, with its cell estimated from like compounds, by learned potentials and a fit to DFT's volumes"}, "ground_state": {"method": "r²SCAN+rVV10", "program": "dft", "energy_above_hull_meV_per_atom": 16, "magnetic_order": "none"}, "notes_on_the_results": {"notes": ["Every transition is moved up by 0.24 eV, which makes the least direct gap 3.32 eV, as in HSE06. The band gap in HSE06 is 3.15 eV, and without phonons nothing is absorbed between the two.", "The transition across r²SCAN+rVV10's least direct gap, at the zone-boundary point k = (0.5, 0.5, 0), is allowed: its Kane energy 2|p|²/m is 1.64 eV, as a mean over polarisations (4.1 along a, 0.81 along b and 0.00 along c).", "Some polarisation reaches 1 per μm at 3.32 eV, and at 3.78 eV all of them do, a spread of 0.46 eV. By axis, it is first reached at 3.32 eV along a, 3.44 eV along b and 3.78 eV along c.", "Up to 10 eV, the mean ε₂, smoothed by 0.1 eV, has peaks of 8.0 at 4.8 eV and 6.4 at 7.3 eV.", "Sunlight (AM1.5G) offers 1.2 mA/cm² above the band gap of 3.15 eV, of which a film 500 nm thick on a mirror, with no reflection at its front, absorbs 0.7 by direct transitions. With only the radiative loss of a perfect absorber with that gap, a film's efficiency would be 1.8%.", "Spin–orbit coupling, which is left out, narrows the least direct gap by 0.66 eV, and may move the onsets by as much. The Abbe number would be lower, with the edge so near to blue light. A solar cell's efficiency could be far from this one."]}, "run_times": {"this_property": ["HSE06 single point with band energies (8 atoms, 45 k-points, bands at 6 k-points): 42 s on 16 vCPUs (Intel Xeon).", "r²SCAN+rVV10 single point with independent-particle optics, 2 runs (8 atoms, 54 k-points): 38 s (1 k-point for the optics, 21 empty bands) and 5.6 min (52 empty bands, k·p interpolation between the k-points) on 4 vCPUs (Intel Xeon).", "Together these used 36 vCPU-minutes."]}}